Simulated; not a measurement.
{"formula": "RhPt6Ga", "space_group": "Fmmm", "property": "magnetic ground state among collinear orders", "method": {"name": "r²SCAN", "program": "dft", "known_error": "On metals with no moment on V to Ni or in an f shell in our tests, it told rightly whether a magnet has a net moment or is an antiferromagnet in 4 of 7, gave moments to 7 of 18 that have no magnetic order, and made weak magnets' moments several times too large. Its competing phases and elements may have used any of our builds. Put on one zero, their energies agreed within 0.13 meV per atom in nine of ten, but about one magnetic run in fifty ended in another state."}, "notes": ["The moments are spins alone, and a site's is that within a sphere whose radius is about 0.4 of its atom's shortest bond.", "A label such as Pt1 counts that element's sites, in the structure's order.", "The values with spin–orbit coupling rest on a further run, with no atom moved and the spins started along c. All the others leave it out.", "The polarisation is averaged over about 0.1 eV."], "caution": "Some of these results are doubtful; see the notes after them.", "structure": {"cell": {"a": 5.489, "b": 7.788, "c": 11.194}, "sites": [["Rh", "4a", 0, 0, 0], ["Pt", "8i", 0, 0, 0.2474], ["Pt", "16j", 0.25, 0.25, 0.1219], ["Ga", "4b", 0, 0, 0.5]], "relaxed_in": "r²SCAN", "starting_structure": "a calculated one from the Alexandria database"}, "values": {"magnetic_order": "ferromagnetic", "kind_of_order_is_decided_in_this_method": false, "net_moment_μB_per_formula_unit": 0.78, "magnetisation_T": 0.076, "site_moments_μB": {"Rh": 0.34, "Pt1": 0.07, "Pt2": 0.08}, "spin_polarisation_at_fermi_level_percent": 10, "with_spin_orbit": {"sizes_of_spin_moments_μB": {"Rh": 0.0}, "net_spin_moment_μB_per_formula_unit": 0.0}, "without_it_on_the_same_k_points": {"sizes_of_spin_moments_μB": {"Rh": 0.45}, "net_spin_moment_μB_per_formula_unit": 1.11}, "list_of_orders": [{"order": "parallel spins", "energy_meV_per_magnetic_atom": 0}, {"order": "no moments", "energy_meV_per_magnetic_atom": 3.4}]}, "ground_state": {"method": "r²SCAN", "program": "dft", "energy_above_hull_meV_per_atom": 45}, "notes_on_the_results": {"notes": ["By their coarse meshes of k-points, the list's energies can be several meV off.", "The magnetic order is undecided, since the lowest states are too close to rank with confidence. One of them has no moments, and the values are for another. DFT often gives a metal weak moments that the real one lacks, so this one's may not be real.", "This is the lowest state found from six collinear starts. The list's distances and energies, per Rh, are from rougher runs with fewer k-points, on the structure relaxed from parallel spins. With the two compared states relaxed and with the full k-points, the best other state lies 3.2 meV per Rh higher.", "Its states at the Fermi level have no value with spin–orbit coupling, since the ground state and the further runs with it and without it don't all have the same net moment, which may or may not be the coupling's doing.", "The moments vanish in a run with spin–orbit coupling, so the magnetic order that is given may exist only without it."]}}